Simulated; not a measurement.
{"formula": "Ag3AuSeS", "space_group": "I2_13", "property": "point defect", "of": {"defect": "Sr on Ag's site", "site": ["Ag", "12b", 0.8633, 0, 0.25]}, "method": {"name": "DD-RSH-CAM supercell at one k-point, with the atoms held where r²SCAN left them after a search in PBEsol, and corrected for its size", "program": "VASP 6.6.1, with our DFT code for the band gap and the permittivities, and pydefect 0.10.1 for the correction", "known_error": "Seventeen donors' levels were 0.19 eV from measured ones on average, but the six deeper than 0.1 eV were 0.4 off and the worst 1.7."}, "notes": ["Only the nearest neighbours are listed, so longer bonds may be left out.", "A shallow level's depth isn't the hybrid's own, since the model takes its mass and permittivity from the study in r²SCAN.", "The remaining notes are on the crystal's structure and ground state.", "r²SCAN puts Cu's and Ag's filled d levels too high, so such a compound's gap is typically 0.6 to 1.1 eV too narrow, and can close."], "caution": "Some of these results are doubtful; see the notes after them.", "values": {"host_band_gap_eV": 1.04, "stable_charges": [1, 0], "transition_levels": [{"charges": "+1/0", "above_valence_band_eV": 1.04, "below_conduction_band_eV": 0.0, "kind": "shallow donor"}]}, "structure": {"cell": {"a": 9.905}, "sites": [["Ag", "12b", 0.3694, 0, 0.25], ["Ag", "12b", 0.8633, 0, 0.25], ["Au", "8a", 0.1245, 0.1245, 0.1245], ["Se", "8a", 0.4808, 0.4808, 0.4808], ["S", "8a", 0.2622, 0.2622, 0.2622]], "relaxed_in": "r²SCAN", "starting_structure": "a calculated one from the Materials Project"}, "ground_state": {"method": "r²SCAN", "program": "our DFT code", "energy_above_hull_meV_per_atom": 5, "magnetic_order": "none"}, "notes_on_the_results": {"notes": ["Those differ slightly, which adds to the error of any difference between the runs, and can by itself fail a check.", "Charges from +1 to −1 were calculated, in a supercell of 48 atoms whose images lie 9.9 Å apart. There, at one mean-value k-point, away from Γ, VASP relaxed eleven defect structures with PBEsol, and then, with r²SCAN, the best at each charge that the defect held. A relaxation stops, often at its first step in the second functional, once it is predicted to gain under 4 meV more in the first or 8 meV in the second, and that gain is counted. One that runs out of steps may have up to 50 meV left. The size correction (after Kumagai and Oba) uses a static permittivity of 21, from our DFT code's perturbation theory with r²SCAN. That functional gives this crystal a direct gap of only 0.49 eV, so the permittivity is a rough one, from a coarse k-mesh that avoids the points of high symmetry. Of two sites it is on the one that is lowest at a charge of +1, by 0.26 eV in PBEsol. Its other charges were started only there, and on another site its levels may differ.", "VASP then ran DD-RSH-CAM on two of the defect's structures and on the perfect cell, with the atoms held. Those are the states that were stable in r²SCAN or might become so, and the hybrid hasn't tested any other charge. The valence-band top is the perfect cell's highest level, moved by r²SCAN's step from its k-point to the true top, and the gap of 1.0 eV is DD-RSH-CAM's by our DFT code. These values leave out spin–orbit coupling, which widens the ground state's gap by 0.02 eV. DD-RSH-CAM's share of exact exchange falls from 100% at short range to 8% at long range, which is the inverse of the crystal's electronic permittivity, and is half way between at 0.4 Å. Where a band edge is made of d levels whose shell isn't full, DD-RSH-CAM's gap can be far too wide: by 1 to 3 eV in the monoxides from MnO to NiO (Liu et al., 2020, J. Phys.: Condens. Matter 32, 015502). In our tests it is 0.7 eV too wide in TiO₂, whose shell is empty, and in LiCoO₂, whose cobalt has no moment, it is 6.5 eV where HSE06 gives 4.2.", "As the Fermi level rises through the gap, the defect's charge goes from +1 to 0. (+1/0) is shallow: no deeper state of its electron was found, and a hydrogen-like model with a calculated band mass of 0.22 free-electron masses binds it by under 0.01 eV. No negative state was found to be stable in the gap.", "Counting from the valence-band top, the study from r²SCAN's energies, in HSE06's gap of 1.0 eV, has (+1/0) shallow, under 0.01 eV from the conduction-band bottom by a hydrogen-like model.", "At a charge of +1, it has 2 S at 2.80 to 2.84 Å, 4 Se at 3.08 to 3.50 Å and 2 Ag at 3.18 Å, where Ag had 2 S at 2.67 Å, 2 Se at 2.92 Å, 4 Ag at 3.01 to 3.06 Å and 2 Au at 3.12 Å (of which 2 Ag are now 3.49 Å away and 2 Au are now 3.55 Å away), and lies 0.6 Å off the site.", "In DD-RSH-CAM some of the charge is in a band at a charge of 0, so that state is left out.", "At a charge of −1 the extra electrons spread widely from each of the search's usual starting structures that settled in PBEsol, whose conduction band lies too low. So four distorted starting structures were relaxed again at a k-point where that band lies 0.83 eV higher. None gave a settled structure with those electrons localised in the gap. A DX centre isn't ruled out.", "These further numbers aren't settled. A state at a charge of 0 isn't counted, since some of the charge is in a band. If it is counted, then by DD-RSH-CAM's own states, at +1 and 0, (+1/0) lies 0.57 eV inside the conduction band. The energy of so spread an electron depends on the cell. At its one k-point, the perfect crystal's lowest empty level lies 0.76 eV above the conduction-band bottom, and the electron gains up to 0.16 eV by exchange with itself."]}, "run_times": {"this_property": ["Our DFT code, r²SCAN DFPT permittivity and Born charges with their ground state (24 atoms, 5×5×5 k-mesh, further k-points of its own for the field's response): 10 min on 16 vCPUs (Intel Xeon).", "Our DFT code, RPA@r²SCAN dielectric matrix at one q-point with its ground state (24 atoms, 1 k-point, 2,027 empty bands, 150 eV screening cutoff): 39 s on 16 vCPUs (AMD EPYC).", "Our DFT code, DD-RSH-CAM single point (24 atoms, 32 k-points): 5.3 min on 16 vCPUs (Intel Xeon).", "Our DFT code, DD-RSH-CAM's screened stand-in single point with band energies (24 atoms, 32 k-points, bands at 1 k-point): 3.5 min on 32 vCPUs (Intel Xeon).", "Our DFT code, HSE06 single point with band energies (24 atoms, 32 k-points, bands at 1 k-point): 2.5 min on 32 vCPUs (Intel Xeon).", "Our DFT code, r²SCAN single point with band energies (24 atoms, 32 k-points, bands at 4 k-points): 40 s on 4 vCPUs (Intel Xeon).", "Our DFT code, r²SCAN DFPT permittivity and Born charges with their ground state (24 atoms, 3×3×3 k-mesh): 20 min on 16 vCPUs (Intel Xeon).", "Our DFT code, r²SCAN DFPT Γ-point phonons with their ground state (24 atoms, 3×3×3 k-mesh): 68 min on 16 vCPUs (AMD EPYC).", "pydefect, finite-size charge corrections, 11 runs: 1 to 3 s each on 4 vCPUs (AMD EPYC), summing to 22 s.", "Its runs, timed or not, include those on the perfect crystal, and the semilocal search for the defect's structures."]}}